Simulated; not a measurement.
{"formula": "Pt2SeS3", "space_group": "C2/m", "property": "Seebeck coefficient against doping and temperature", "of": {"carriers": "holes"}, "method": {"name": "Boltzmann equation at a constant relaxation time, on HSE06's bands with spin–orbit coupling, as our own script fitted them to its levels and r²SCAN's", "program": "The DFT code and BoltzTraP2 26.3.1", "known_error": "In our tests on 16 doped crystals with gaps under 1 eV in r²SCAN, it missed 66 measured coefficients by 20 μV/K in the median, and nine in ten by under 70."}, "notes": ["BoltzTraP2 interpolated the bands from 586 k-points that symmetry leaves distinct, and misses further points near the edges by about 2 meV.", "Each mass is that of one parabolic band with as many holes and the same conductivity or Seebeck coefficient.", "The values without an axis are for grains of all orientations side by side. In so low a symmetry the axes are the conductivity's principal ones, which are found anew at each doping and temperature.", "While one sign of carrier conducts, the coefficient depends on how the relaxation time changes with energy, and not on its length. The second set of values has scattering in proportion to the density of states, which in doped crystals missed measurements by more, nearly always falling short, and sometimes had the wrong sign.", "The highest power factor is sought among the dopings of 10¹⁷ to 10²¹ per cm³ that give the coefficient the carriers' own sign, and leave the Fermi level within 0.5 eV of the gap.", "Doping only moves the Fermi level in the static crystal's bands, which is crude at 10²¹ per cm³. Phonon drag and polarons are left out, and whether the crystal can be so doped or so heated isn't calculated."], "caution": "Some of these results are doubtful; see the notes after them.", "values": {"net_doping_per_cm3": [1e+18, 1e+19, 1e+20, 1e+21], "seebeck_coefficient_microvolt_per_K": {"300 K": [659, 461, 263, 71], "600 K": [712, 514, 315, 117], "900 K": [735, 547, 348, 151]}, "seebeck_coefficient_with_scattering_by_density_of_states_microvolt_per_K": {"300 K": [647, 450, 256, 78], "600 K": [709, 511, 313, 110], "900 K": [718, 535, 336, 132]}, "seebeck_coefficient_by_axis_microvolt_per_K": {"best conducting": {"300 K": [651, 452, 255, 64], "600 K": [702, 504, 305, 107], "900 K": [725, 535, 336, 174]}, "second": {"300 K": [685, 487, 288, 90], "600 K": [738, 540, 340, 138], "900 K": [758, 572, 374, 140]}, "third": {"300 K": [645, 447, 250, 54], "600 K": [694, 496, 296, 93], "900 K": [712, 522, 324, 122]}}, "conductivity_over_relaxation_time_1e18_per_ohm_m_s": {"300 K": [0.02, 0.2, 2.0, 19], "600 K": [0.019, 0.19, 1.9, 18], "900 K": [0.018, 0.18, 1.8, 17]}, "conductivity_over_relaxation_time_by_axis_1e18_per_ohm_m_s": {"best conducting": {"300 K": [0.03, 0.29, 2.9, 26], "600 K": [0.026, 0.26, 2.6, 23], "900 K": [0.024, 0.23, 2.3, 22]}, "second": {"300 K": [0.017, 0.17, 1.7, 21], "600 K": [0.02, 0.2, 2.0, 22], "900 K": [0.021, 0.21, 2.1, 21]}, "third": {"300 K": [0.015, 0.15, 1.4, 12], "600 K": [0.012, 0.12, 1.2, 10], "900 K": [0.011, 0.11, 1.0, 8.8]}}, "undoped_seebeck_coefficient_microvolt_per_K": {"900 K": -406}, "undoped_seebeck_coefficient_with_scattering_by_density_of_states_microvolt_per_K": {"900 K": -545}, "undoped_seebeck_coefficient_by_axis_microvolt_per_K": {"best conducting": {"900 K": -466}, "second": {"900 K": -370}, "third": {"900 K": -341}}, "undoped_conductivity_over_relaxation_time_1e18_per_ohm_m_s": {"900 K": 0.0028}, "undoped_conductivity_over_relaxation_time_by_axis_1e18_per_ohm_m_s": {"best conducting": {"900 K": 0.0037}, "second": {"900 K": 0.0033}, "third": {"900 K": 0.0015}}, "undoped_carriers_of_each_sign_per_cm3": {"900 K": 4.5e+16}, "fermi_level_below_the_valence_band_top_eV": {"300 K": [-0.14, -0.08, -0.02, 0.09], "600 K": [-0.32, -0.2, -0.08, 0.09], "900 K": [-0.52, -0.34, -0.16, 0.06]}, "conductivity_mass_in_electron_masses": {"300 K": [1.4, 1.4, 1.4, 1.4], "600 K": [1.5, 1.5, 1.5, 1.5], "900 K": [1.5, 1.5, 1.6, 1.6]}, "seebeck_mass_in_electron_masses": {"300 K": [3.6, 3.6, 3.5, 2.4], "600 K": [2.7, 2.7, 2.7, 2.2], "900 K": [2.3, 2.3, 2.3, 2.1]}, "highest_power_factor_over_relaxation_time_1e10_W_per_m_K2_s": {"300 K": 17, "600 K": 29, "900 K": 40}, "doping_at_that_power_factor_per_cm3": {"300 K": 3e+20, "600 K": 5e+20, "900 K": 7e+20}, "seebeck_coefficient_at_that_power_factor_microvolt_per_K": {"300 K": 171, "600 K": 179, "900 K": 177}, "gap_of_these_bands_eV": 1.45}, "structure": {"cell": {"a": 15.162, "b": 3.567, "c": 12.349, "beta": 131.97}, "sites": [["Pt", "4i", 0.2466, 0, 0.121], ["Pt", "4i", 0.2524, 0, 0.625], ["Se", "4i", 0.1252, 0, 0.1906], ["S", "4i", 0.1465, 0, 0.7059], ["S", "4i", 0.3602, 0, 0.5471], ["S", "4i", 0.3606, 0, 0.0514]], "relaxed_in": "r²SCAN+rVV10", "starting_structure": "a calculated one from the Alexandria database"}, "ground_state": {"method": "r²SCAN+rVV10", "program": "dft", "energy_above_hull_meV_per_atom": 17, "magnetic_order": "none"}, "notes_on_the_results": {"notes": ["The bands are r²SCAN's, corrected by a fit to HSE06's own levels at 53 k-points. Near the edges the fit misses a point that is left out of it by about 11 meV, on average.", "The bands have a gap of 1.45 eV, against a gap of 0.99 eV in r²SCAN with spin–orbit coupling.", "Within 0.3 eV of their top, the valence bands have maxima at a point near k = (0.32, 0.01, −0.4) (2 valleys) and at a point near k = (0.01, 0.14, −0.5) (2 valleys, 0.21 eV lower). Here k is in the reciprocal axes of the conventional cell. Near the valence band's top the fit misses one of HSE06's own levels by 48 meV, so a valley there may be only the fit's, and the holes' masses and coefficients may be well off. Valleys with a barrier of under 15 meV between them count as one.", "At 900 K and light doping, the undoped crystal's own electrons and holes shrink the second set's values, which then hang on the gap.", "The undoped values hang on the gap, and the coefficient above all on the assumption that electrons and holes have the same relaxation time. At 900 K they hold only for a perfect crystal, since a real one's defects can outnumber so few carriers. At 300 and 600 K the gap is too wide for the sums to give them.", "The remaining notes are on the crystal's structure and ground state.", "At its size, the gap in r²SCAN+rVV10 is typically 20 to 40% too narrow, by our tests, and can be under half the real one."]}, "run_times": {"this_property": ["r²SCAN single point, 2 runs (12 atoms): 9 s (48 k-points) and 20 s (192 k-points) on 4 vCPUs (AMD EPYC).", "r²SCAN single point with band energies, 2 runs (12 atoms, 48 k-points): 8 s (bands at 91 k-points) and 10 s (bands at 81 k-points) on 16 vCPUs (AMD EPYC).", "r²SCAN single point with band energies, 2 runs (12 atoms, 48 k-points): 11 s (bands at 15 k-points) and 15 s (bands at 45 k-points) on 4 vCPUs (AMD EPYC).", "r²SCAN+SOC single point with band energies, 10 runs (12 atoms, 48 k-points): from 12 s (bands at 11 k-points) to 42 s (bands at 99 k-points) on 16 vCPUs (AMD EPYC), summing to 4.9 min.", "Gaussian-process model of a hybrid's correction to the bands, 4 runs: 3 s each on 4 vCPUs (AMD EPYC), summing to 12 s.", "HSE06+SOC single point with band energies, 4 runs (12 atoms, 24 k-points, light settings): from 1.7 min (bands at 9 k-points) to 2.4 min (bands at 12 k-points) on 16 vCPUs (AMD EPYC), summing to 8.2 min.", "BoltzTraP2, band interpolation and Boltzmann transport (12 atoms, 13 bands, 586 irreducible k-points): 10 s on 4 vCPUs (AMD EPYC).", "BoltzTraP2, band interpolation and search for valleys (12 atoms, 13 bands, 586 irreducible k-points): 7 s on 4 vCPUs (AMD EPYC).", "Together these used 3.7 vCPU-hours."]}}